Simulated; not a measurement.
{"formula": "PdZrSe2", "space_group": "P2_1/c", "property": "Bader charges", "method": {"name": "r²SCAN+rVV10, with Bader's analysis of the density", "program": "our DFT code", "known_error": "In our tests on over 100 crystals, our DFT code's and VASP's mean charges of an element differed by 0.01 e in the median, and by about 0.3 e at most, in perchlorates, where our DFT code's match a calculation with all the electrons."}, "notes": ["Sites are numbered by element in the order of the structure's list, and are given only where an element's atoms differ by 0.05 e or more.", "A Bader charge is not an oxidation state: in a salt it's usually smaller, and in an alloy it also counts how the atoms share the space.", "Our own script averages the atoms' charges, and gives any maximum of the density on a bond between two like atoms of a non-metal or metalloid to those atoms."], "caution": "The crystal's structure or ground state is in some doubt; see the notes after the results.", "structure": {"cell": {"a": 7.5, "b": 6.775, "c": 8.364, "beta": 118.32}, "sites": [["Pd", "4e", 0.114, 0.1626, 0.06], ["Zr", "4e", 0.0523, 0.5477, 0.8183], ["Se", "4e", 0.2247, 0.7084, 0.1681], ["Se", "4e", 0.3184, 0.2433, 0.3933]], "relaxed_in": "r²SCAN+rVV10", "starting_structure": "a calculated one from the Alexandria database"}, "values": {"mean_charges_e": {"Pd": -0.35, "Zr": 1.89, "Se": -0.77}, "charges_of_unlike_sites_e": {"Se1": -0.82, "Se2": -0.72}, "mean_basin_volumes_Å3": {"Pd": 19.3, "Zr": 13.6, "Se": 30.3}}, "ground_state": {"method": "r²SCAN+rVV10", "program": "our DFT code", "energy_above_hull_meV_per_atom": 139, "magnetic_order": "none"}, "notes_on_the_results": {"notes": ["The remaining notes are on the crystal's structure and ground state.", "In r²SCAN+rVV10, a gap as narrow as this crystal's is often half the real one, or less."]}, "run_times": {"this_property": ["Our DFT code, r²SCAN+rVV10 single point with Bader charges (16 atoms, 120 k-points): 22 s on 16 vCPUs (AMD EPYC)."]}}